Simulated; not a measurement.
{"fragment": "H", "formula": "H", "face": "tetragonal MoSi₂(110)", "about": "Part of a network of reactions for the thermal atomic layer deposition of MoSi2 on itself. The slab was cut from the crystal at rev-vdW-DF2's lattice (a = 3.215, c = 7.867 Å), and is 6.8 Å thick, with its lowest 50% of atoms held and Mo and Si outermost. In rev-vdW-DF2 its surface energy is 8% above that of the lowest face that was tried, (112), at chemical potentials midway between those of the film's equilibria with its two neighbouring solids. In rev-vdW-DF2's tests of this slab with Cl, CO and an adatom, a finer k-mesh than the energies' moved an energy of adsorption by up to 0.005 eV (0.2%), a wider cell (where the site was the same) by 0.007 eV (0.3%), and more held layers by 0.04 eV (2.1%), where the percentages are of those energies' mean size. The film is taken to be this form of the crystal, though it may grow in another, or be amorphous.", "method": "Plane-wave PAW DFT. rev-vdW-DF2 made the structures and vibrations, from starts that learned potentials proposed, and r²SCAN+rVV10, optB88-vdW and RPBE are single points on those structures. optB88-vdW is close kin to rev-vdW-DF2, so their agreement shows little, and RPBE has no dispersion, so it binds large fragments too weakly. A star marks what is adsorbed. Each fragment is alone in its cell on a clean face, where a film that grows is crowded and rough. Energies are electronic, with no zero-point energy unless they say so. The slab is Mo28Si56, with its lowest 42 atoms held, in a cell of 1.25 nm² by 22.5 Å, with a dipole correction. Its k-mesh is 2×2 shifted for structures and 3×3 for energies, which are extrapolated from a Gaussian smearing of 0.2 eV. Each energy had a search for lower electronic states. rev-vdW-DF2's also tested for a magnet, and the other methods have spin only where it found one. Free molecules and solids were relaxed in rev-vdW-DF2 too, in cells and meshes of their own, and each method has one cutoff for them and the slab. Atoms count as bonded within 1.22 times the sum of their covalent radii plus 0.1 Å, and hollows of different stacking aren't told apart. Wavenumbers are with the slab held still, so by the reduced mass the stretch of a bond to one of its atoms is too low, by up to about half where that atom is much the lighter.", "search": "The learned potential PET-MAD relaxed 32 starts, which were made by docking it at random sites. Another learned potential relaxed 48 more starts. DFT relaxed 3 of the proposed structures.", "known_errors": ["Against 9 binding energies of H, O and small molecules on Ru, Rh and Ir, derived from measurements, the mean absolute error was 0.33 eV (29% of the mean size) in rev-vdW-DF2, 0.49 (43%) in r²SCAN+rVV10, 0.33 (29%) in optB88-vdW and 0.29 (25%) in RPBE. In rev-vdW-DF2, all of them were too strong. RPBE's error is mostly that of NH₃ and two alkanes, which it binds too weakly or not at all. In rev-vdW-DF2, 7 differences between them of over 0.2 eV (0.61 on average) were 25% off, and 100% had the right sign. So rev-vdW-DF2 missed our pass mark (0.2 eV and 25%, with differences under 50% off and 85% right in sign). Trends between faces are barely tested. No measured case had a halogen, a precursor or a large ligand, or was on Mo or a compound.", "A random 75 early fragments were searched again, about three times as hard and from another seed. In rev-vdW-DF2 that found a state over 0.1 eV lower (3% of a mean formation energy) in 6 of them, by at most 0.8 eV. The larger ones among them had had about 50 to 65 starts on PET-MAD, where later ones have 112."], "formation_energy_eV": {"reaction": "0.5 H2(g) → H*", "rev-vdW-DF2": -0.23, "r²SCAN+rVV10": -0.24, "optB88-vdW": -0.22, "RPBE": -0.09, "range": "0.15 eV, 77% of their mean size (0.02 eV without RPBE)", "signs": "agree"}, "in_rev-vdW-DF2": {"bonded": "H to 1 Mo", "bonds_to_the_slab_Å": {"H1–Mo(s)": [1.76]}, "bader_charge_e": -0.34, "work_function_eV": {"clean": 4.45, "with_it": 4.62}, "d_band_centre_of_the_bonded_atoms_when_clean_eV": -0.11, "largest_move_of_a_slab_atom_Å": 0.04, "wavenumbers_cm-1": "256 316 1668", "structure_Å": "H1 0.00 0.00 1.69; Mo(s) 0.00 0.00 -0.07"}, "run_times": ["a search for a fragment's poses with the learned potential PET-MAD (85 atoms): 56 s on 16 vCPUs (AMD EPYC).", "relaxations with a learned potential, and not DFT (85 atoms): 4 s on one shared H100.", "rev-vdW-DF2 relaxation of a slab, 4 runs (84 to 85 atoms): 23 to 173 s each on 16 vCPUs (AMD EPYC, Intel Xeon).", "rev-vdW-DF2 single point on a slab, with a search for lower electronic states, 3 runs (84 to 85 atoms): 35 to 1,486 s each on 16 vCPUs (AMD EPYC, Intel Xeon).", "r²SCAN+rVV10 single point on a slab, with a search for lower electronic states, 2 runs (84 to 85 atoms): 176 to 251 s each on 16 vCPUs (Intel Xeon).", "optB88-vdW single point on a slab, with a search for lower electronic states, 2 runs (84 to 85 atoms): 33 to 63 s each on 16 vCPUs (AMD EPYC, Intel Xeon).", "RPBE single point on a slab, with a search for lower electronic states, 2 runs (84 to 85 atoms): 81 to 101 s each on 16 vCPUs (Intel Xeon).", "rev-vdW-DF2 force constants of an adsorbate by finite differences in the DFT code (85 atoms): 61 s on 16 vCPUs (AMD EPYC)."]}